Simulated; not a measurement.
{"formula": "YPd7As2", "space_group": "I4/mmm", "property": "orbital make-up of the electronic states", "method": {"name": "r²SCAN, with Löwdin's projections of the states", "program": "our DFT code", "known_error": "In our tests on 61 crystals, our DFT code and VASP agreed within 0.05 eV on a centre and 1 point on a share nine times in ten, but another choice of orbitals often changes a share by 10 to 60% of itself, and typically moves a centre by 0.1 eV, or by 0.3 for an early metal's d and 0.7 for a metal's p."}, "notes": ["Our DFT code projects the states on free atoms' orbitals, made orthogonal by Löwdin's method, and our own script averages over energy, so counts and shares are approximate.", "A shell's centre is the mean energy of the middle 80% of its filled states, over all its element's atoms, and its marks are the means around their 10% and 90% points. Its count includes its share of the bonds, so a formally empty shell has one too.", "Energies are from the Fermi level, and states are counted down to −12 eV, or −17 for Y 4d, As 4s and As 4p. A shell may have gaps between its marks, so its centre is a mean and needn't be a level. Weight in a distant band can pull a mark far out, and the centre too.", "Densities of states are of both spins, and are converged to about 5%, except beside narrow peaks and in dips. Those at the Fermi level are averaged over about 0.1 eV, so beside a steep edge they take in its tail.", "The rest of the states lies in shells that aren't named, such as most elements' outer s, or in no orbital, as between the atoms. Most metals' empty p shells aren't projected on, so their neighbours' counts and shares take in part of that weight.", "The d shell of Y is wide enough to take in part of the neighbours' states, so its weight in the filled states and at the Fermi level can be too high."], "structure": {"cell": {"a": 4.102, "c": 20.137}, "sites": [["Y", "2a", 0, 0, 0], ["Pd", "2b", 0, 0, 0.5], ["Pd", "4d", 0, 0.5, 0.25], ["Pd", "8g", 0, 0.5, 0.1039], ["As", "4e", 0, 0, 0.326]], "relaxed_in": "r²SCAN", "starting_structure": "a calculated one from the Alexandria database"}, "values": {"filled_shells": {"Y 4d": {"electrons_per_atom": 1.9, "centre_eV": -3.08, "lower_mark_eV": -4.8, "upper_mark_eV": -0.9}, "Pd 4d": {"electrons_per_atom": 9.2, "centre_eV": -3.27, "lower_mark_eV": -5.1, "upper_mark_eV": -1.8}, "As 4s": {"electrons_per_atom": 1.6, "centre_eV": -12.26, "lower_mark_eV": -13.0, "upper_mark_eV": -4.7}, "As 4p": {"electrons_per_atom": 3.5, "centre_eV": -4.98, "lower_mark_eV": -6.5, "upper_mark_eV": -1.0}}, "states_at_the_fermi_level_per_eV_per_atom": 0.46, "mean_states_per_eV_per_atom_in_ranges_from_the_fermi_level": {"−1.5 to 0 eV": 0.44, "−0.3 to 0 eV": 0.42, "0 to 0.3 eV": 0.42, "0 to 1.5 eV": 0.37}, "shares_at_the_fermi_level_percent": {"Pd 4d": 47, "As 4p": 26, "Y 4d": 5, "As 4s": 2, "the rest": 19}, "states_at_the_fermi_level_per_eV_per_atom_of_its_element": {"Y 4d": 0.24, "Pd 4d": 0.31, "As 4s": 0.057, "As 4p": 0.59}}, "ground_state": {"method": "r²SCAN", "program": "our DFT code", "energy_above_hull_meV_per_atom": 23, "magnetic_order": "none"}, "notes_on_the_results": {"notes": ["Within 1.5 eV of the Fermi level the density of states, per eV and atom and averaged over about 0.1 eV, is highest (0.86) at −1.40 eV. Within 1.5 eV of the Fermi level it is lowest (0.22) at +1.00 eV."]}, "run_times": {"this_property": ["Our DFT code, r²SCAN single point with density of states (10 atoms, 9×9×9 k-mesh, 16×16×16 k-mesh for the density of states): 30 s on 16 vCPUs (AMD EPYC)."]}}